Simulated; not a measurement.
{"formula": "Nb2Ru2Zn", "space_group": "Cmcm", "property": "Mössbauer parameters", "of": {"nucleus": "99Ru"}, "method": {"name": "r²SCAN", "program": "dft", "known_error": "In our tests its isomer shifts missed 11 measured ones by 0.06 mm/s on average, of a range of 1.9."}, "notes": ["The parameters are for atoms at rest. Velocities are for the γ ray of 89.4 keV. The coupling is eQVzz, for the excited level's tabulated quadrupole moment Q of +231 mb (Stone, IAEA, INDC(NDS)-0833, 2021). A site's number counts its element's sites in the structure's order.", "The isomer shift is against Ru metal, from the density at the nucleus by a straight line that is fitted to the measured shifts of 11 sites. Four of those are complex ions, which we calculated in salts of our own choice. We haven't compared this nucleus's calculated couplings with measured ones."], "values": {"sites": {"Ru1": {"isomer_shift_mm_per_s": -0.11, "quadrupole_coupling_mm_per_s": 0.44, "Vzz_1e21_V_per_m2": 5.63, "asymmetry": 0.56, "Vzz_axis": "along a"}, "Ru2": {"isomer_shift_mm_per_s": -0.24, "quadrupole_coupling_mm_per_s": -0.48, "Vzz_1e21_V_per_m2": -6.2, "asymmetry": 0.22, "Vzz_axis": "along c"}}, "mean_isomer_shift_mm_per_s": -0.18}, "structure": {"cell": {"a": 3.199, "b": 21.944, "c": 4.353}, "sites": [["Nb", "4c", 0, 0.0545, 0.25], ["Nb", "4c", 0, 0.2445, 0.25], ["Ru", "4c", 0, 0.4539, 0.25], ["Ru", "4c", 0, 0.6474, 0.25], ["Zn", "4c", 0, 0.8523, 0.25]], "relaxed_in": "r²SCAN", "starting_structure": "a calculated one from the Alexandria database"}, "ground_state": {"method": "r²SCAN", "program": "dft", "energy_above_hull_meV_per_atom": 83, "magnetic_order": "none"}, "notes_on_the_results": {"notes": ["By Löwdin's projections, Ru1's d orbitals hold 7.39 electrons, and dxy + dx²−y² − (dxz + dyz)/2 − dz² is +0.04, with z along the axis of Vzz; Ru2's d orbitals hold 7.52 electrons, and dxy + dx²−y² − (dxz + dyz)/2 − dz² is −0.19, with z along the axis of Vzz. These counts move charge from anions to cations, so they compare only between sites with like neighbours, and to about 0.03 electron. A positive imbalance makes Vzz more positive, but uneven p orbitals, which aren't counted, often outweigh it."]}, "run_times": {"this_property": ["r²SCAN single point with electric field gradients, 2 runs (10 atoms): 21 s (1,280 k-points) and 29 s (2,700 k-points) on 16 vCPUs (AMD EPYC).", "r²SCAN single point (10 atoms, 720 k-points): 40 s on 4 vCPUs (AMD EPYC).", "Together these used 16 vCPU-minutes."]}}